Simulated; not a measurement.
{"formula": "Bi12GeO20", "space_group": "I23", "property": "orbital make-up of the electronic states", "method": {"name": "r²SCAN, with Löwdin's projections of the states", "program": "our DFT code", "known_error": "In our tests on 61 crystals, our DFT code and VASP agreed within 0.05 eV on a centre and 1 point on a share nine times in ten, but another choice of orbitals often changes a share by 10 to 60% of itself, and typically moves a centre by 0.1 eV, or by 0.3 for an early metal's d and 0.7 for a metal's p."}, "notes": ["Our DFT code projects the states on free atoms' orbitals, made orthogonal by Löwdin's method, and our own script averages over energy, so counts and shares are approximate.", "A shell's centre is the mean energy of the middle 80% of its filled states, over all its element's atoms, and its marks are the means around their 10% and 90% points. Its count includes its share of the bonds, so a formally empty shell has one too.", "What a shell has below the lowest energy that is counted, as in the 2s bands of N, O and F, is left out, so its count can be short.", "Energies are from the valence-band top, and states are counted down to −12 eV, or −17 for Bi 6s and Ge 4s. A shell may have gaps between its marks, so its centre is a mean and needn't be a level. Weight in a distant band can pull a mark far out, and the centre too.", "The shares of the highest filled and the lowest empty state are means over any states that are degenerate with them. Those within 0.3 eV can differ, since a flatter band nearby can outweigh that state.", "The rest of the states lies in shells that aren't named, such as most elements' outer s, or in no orbital, as between the atoms.", "These states are calculated without spin–orbit coupling, which would split Bi 6p.", "The remaining notes are on the crystal's structure and ground state.", "With spin–orbit coupling a gap in r²SCAN is usually too narrow, so it needn't be nearer the real one than the gap without."], "caution": "The crystal's structure or ground state is in some doubt; see the notes after the results.", "values": {"filled_shells": {"Bi 6s": {"electrons_per_atom": 1.7, "centre_eV": -8.1, "lower_mark_eV": -10.0, "upper_mark_eV": -0.9}, "Bi 6p": {"electrons_per_atom": 1.4, "centre_eV": -3.34, "lower_mark_eV": -5.1, "upper_mark_eV": -1.2}, "Ge 4s": {"electrons_per_atom": 0.5, "centre_eV": -6.42, "lower_mark_eV": -7.3, "upper_mark_eV": -6.2}, "Ge 4p": {"electrons_per_atom": 1.0, "centre_eV": -3.76, "lower_mark_eV": -5.0, "upper_mark_eV": -1.7}, "O 2p": {"electrons_per_atom": 5.0, "centre_eV": -2.33, "lower_mark_eV": -5.5, "upper_mark_eV": -0.6}}, "shares_within_0.3_eV_of_the_valence_band_top_percent": {"O 2p": 78, "Bi 6s": 14, "Bi 6p": 6, "the rest": 2}, "shares_within_0.3_eV_of_the_conduction_band_bottom_percent": {"Bi 6p": 66, "O 2p": 12, "Bi 6s": 6, "the rest": 16}, "shares_of_the_highest_filled_state_percent": {"O 2p": 78, "Bi 6s": 15, "Bi 6p": 6, "the rest": 1}, "shares_of_the_lowest_empty_state_percent": {"Bi 6p": 67, "O 2p": 10, "Bi 6s": 8, "the rest": 16}}, "structure": {"cell": {"a": 10.191}, "sites": [["Bi", "24f", 0.0165, 0.1762, 0.6813], ["Ge", "2a", 0, 0, 0], ["O", "8c", 0.1003, 0.1003, 0.1003], ["O", "8c", 0.3049, 0.3049, 0.3049], ["O", "24f", 0.0127, 0.3663, 0.2515]], "relaxed_in": "r²SCAN", "starting_structure": "a measured one from the Crystallography Open Database"}, "ground_state": {"method": "r²SCAN", "program": "our DFT code", "energy_above_hull_meV_per_atom": 0, "magnetic_order": "none"}, "notes_on_the_results": {"notes": ["The remaining notes are on the crystal's structure and ground state.", "The ground state's band edges weren't searched for again with spin–orbit coupling, so its gap with that may be too wide.", "Without spin–orbit coupling, a wide gap in r²SCAN of an oxide of Bi is typically within about 10% of the measured edge of absorption."]}, "run_times": {"this_property": ["Our DFT code, r²SCAN single point with density of states (33 atoms, 4×4×4 k-mesh, 8×8×8 k-mesh for the density of states): 76 s on 16 vCPUs (AMD EPYC)."]}}